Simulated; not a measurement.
{"formula": "La4Ti5O2S12", "space_group": "Amm2", "property": "magnetic ground state among collinear orders", "method": {"name": "r²SCAN", "program": "dft", "known_error": "On insulators without a U in our tests, it told rightly whether a magnet has a net moment or is an antiferromagnet in 124 of 135, missed measured ordered moments by 0.4 μB on average, and gave an order to 9 of 22 that really have none. Its competing phases and elements may have used any of our builds. Put on one zero, their energies agreed within 0.13 meV per atom in nine of ten, but about one magnetic run in fifty ended in another state."}, "notes": ["The moments are spins alone, and a site's is that within a sphere whose radius is about 0.4 of its atom's shortest bond.", "A label such as Ti4 counts that element's sites, in the structure's order."], "caution": "Some of these results are doubtful; see the notes after them.", "structure": {"cell": {"a": 8.514, "b": 14.59, "c": 14.628}, "sites": [["La", "4c", 0.2592, 0, 0], ["La", "4c", 0.2667, 0, 0.4214], ["La", "8f", 0.2643, 0.2082, 0.2155], ["Ti", "2a", 0, 0, 0.2267], ["Ti", "2a", 0, 0, 0.7199], ["Ti", "4d", 0, 0.1804, 0.5409], ["Ti", "4e", 0.5, 0.1017, 0.611], ["Ti", "4e", 0.5, 0.1034, 0.8152], ["Ti", "4e", 0.5, 0.2471, 0.962], ["O", "2b", 0.5, 0, 0.5235], ["O", "2b", 0.5, 0, 0.8993], ["O", "4e", 0.5, 0.1889, 0.7114], ["S", "2a", 0, 0, 0.5479], ["S", "2a", 0, 0, 0.8739], ["S", "4c", 0.27, 0, 0.2116], ["S", "4c", 0.318, 0, 0.7102], ["S", "4d", 0, 0.1276, 0.3484], ["S", "4d", 0, 0.1378, 0.087], ["S", "4d", 0, 0.1649, 0.7013], ["S", "4e", 0.5, 0.131, 0.0806], ["S", "4e", 0.5, 0.1312, 0.3448], ["S", "8f", 0.2823, 0.1708, 0.882], ["S", "8f", 0.2851, 0.1736, 0.5375]], "relaxed_in": "r²SCAN", "starting_structure": "a calculated one from the Materials Project"}, "values": {"magnetic_order": "ferromagnetic", "kind_of_order_is_decided_in_this_method": true, "net_moment_μB_per_formula_unit": 2.0, "magnetisation_T": 0.051, "site_moments_μB": {"Ti4": 0.06, "Ti6": 0.03, "Ti2": 0.51, "Ti3": 0.85, "Ti1": 0.69, "S7": -0.04, "S2": -0.03}, "list_of_orders": [{"order": "spins opposed in all of the Ti2–Ti3 pairs at 3.64 Å, all of the Ti3–Ti3 pairs at 5.07 Å, all of the Ti1–Ti3 pairs at 5.16 Å, none at 5.34 Å and none of the Ti2–Ti2 pairs at 8.51 Å", "energy_meV_per_magnetic_atom": -2.8}, {"order": "spins opposed in all of the Ti2–Ti3 pairs at 3.64 Å, all of the Ti3–Ti3 pairs at 5.07 Å, none of the Ti1–Ti3 pairs at 5.16 Å, all at 5.34 Å and none of the Ti2–Ti2 pairs at 8.51 Å", "energy_meV_per_magnetic_atom": -1.2}, {"order": "spins opposed in all of the Ti2–Ti3 pairs at 3.64 Å, all of the Ti3–Ti3 pairs at 5.07 Å, all of the Ti1–Ti3 pairs at 5.16 Å, none at 5.34 Å and all of the Ti2–Ti2 pairs at 8.51 Å", "energy_meV_per_magnetic_atom": -0.8}, {"order": "parallel spins", "energy_meV_per_magnetic_atom": 0}]}, "ground_state": {"method": "r²SCAN", "program": "dft", "energy_above_hull_meV_per_atom": 18}, "notes_on_the_results": {"notes": ["By their coarse meshes of k-points, the list's energies can be several meV off.", "The crystal's relaxation began in space group Pm with 46 atoms in the primitive cell, and ended within 0.03 Å of the higher symmetry of space group Amm2.", "The pairs that S bridges at over 140° are Ti–S–Ti at 5.26 to 5.40 Å (149 to 176°).", "This is the lowest state found from 47 collinear starts. The list's distances and energies, per magnetic atom, are from rougher runs with fewer k-points, on one structure from earlier in the search, far from the final one. With the two compared states relaxed and with the full k-points, the best other state lies 2.8 meV per magnetic atom higher. The list leaves out further states, from −0.4 up. The atoms that count as magnetic here are 2/5 of the Ti.", "Without a U, the gap in r²SCAN of a compound with moments on an open d shell can be several times too narrow."]}}